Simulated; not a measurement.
{"formula": "Mo2Rh5Pt5", "space_group": "C2/m", "property": "Bader charges", "method": {"name": "r²SCAN, with Bader's analysis of the density", "program": "our DFT code", "known_error": "In our tests on over 100 crystals, our DFT code's and VASP's mean charges of an element differed by 0.01 e in the median, and by about 0.3 e at most, in perchlorates, where our DFT code's match a calculation with all the electrons."}, "notes": ["Sites are numbered by element in the order of the structure's list, and are given only where an element's atoms differ by 0.05 e or more.", "A Bader charge is not an oxidation state: in a salt it's usually smaller, and in an alloy it also counts how the atoms share the space.", "Our own script averages the atoms' charges, and gives any maximum of the density on a bond between two like atoms of a non-metal or metalloid to those atoms.", "Electrons between the atoms, as in an electride, count as an atom's unless the density has a maximum there.", "The values leave out spin–orbit coupling."], "values": {"mean_charges_e": {"Mo": 1.19, "Rh": -0.08, "Pt": -0.4}, "charges_of_unlike_sites_e": {"Rh1": -0.07, "Rh2": -0.04, "Rh3": -0.11, "Pt1": -0.47, "Pt2": -0.39, "Pt3": -0.37}, "mean_basin_volumes_Å3": {"Mo": 12.1, "Rh": 14.0, "Pt": 16.2}}, "structure": {"cell": {"a": 11.677, "b": 3.841, "c": 8.722, "beta": 116.57}, "sites": [["Mo", "4i", 0.4143, 0, 0.7421], ["Rh", "2a", 0, 0, 0], ["Rh", "4i", 0.0745, 0, 0.7496], ["Rh", "4i", 0.1666, 0, 0.4952], ["Pt", "2d", 0, 0.5, 0.5], ["Pt", "4i", 0.2444, 0, 0.2482], ["Pt", "4i", 0.3389, 0, 0.0039]], "relaxed_in": "r²SCAN", "starting_structure": "a calculated one from the Alexandria database"}, "ground_state": {"method": "r²SCAN", "program": "our DFT code", "energy_above_hull_meV_per_atom": 0, "magnetic_order": "none"}, "run_times": {"this_property": ["Our DFT code, r²SCAN single point with Bader charges (12 atoms, 525 k-points): 15 s on 16 vCPUs (AMD EPYC)."]}}